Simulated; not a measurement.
{"material": "amorphous SiO₂/largely crystalline HfO₂ with an oxide layer of 75% B and 25% Ag", "family": "dipole layers between amorphous silica and largely crystalline hafnia", "design": {"dopant": "Ag", "codopant": "B", "share": 75}, "added_cations_1e14_per_cm2": {"Ag": 1.81, "B": 5.44}, "method": "Learned potentials made this structure. NEP89 quenched the two films, and PET-MAD relaxed them, and then, with every mass set to 25 u, melted the middle of the stack at 5000 K, held it at 3200 K for 4.5 ps, cooled it to 1400 K in 9 ps and then to 100 K, and relaxed it. r²SCAN at 500 eV (PAW, Γ point, dipole correction) then relaxed it for up to 12 steps, towards 0.12 eV/Å. Atoms tagged 0 stayed where the potentials put them, and those tagged 2 moved as one body. The undoped stacks' and crystalline oxides' values were calculated beforehand in the DFT code, with the same PAW files. A threshold shift is the vacuum step of a blank, which is the same stack with a layer of HfO₂, less this stack's.", "check_against_measurements": "This method missed its check: for six elements, differences between mean shifts were 0.32 V off, where 0.25 was allowed and predicting no change gives 0.44. That supports a large change's direction, and not its size. The other quantities are unchecked. No measured shift was compared for Ag. No measured shift was compared for B.", "limits": "There is no silicon channel, gate metal or fixed charge, and the layer was put at the interface by hand. The potentials have no explicit long-range electrostatics. PET-MAD's energies favour large dipoles more than r²SCAN's do, so it probably exaggerates differences between layers. The slab's free faces can set its gap. The melt's height is fixed by an assumed volume for each oxide, which the added thickness mostly repeats.", "note": "This is one small glass. Its step scatters from glass to glass by 0.6 to 1.2 V, depending on the layer, so only the mean of many is a prediction. A state's shares are as the DFT code divides it among the atoms, and another division would give other shares.", "zero_of_the_shifts": "The blank only adds HfO₂ to HfO₂, which should shift nothing, yet its vacuum step lies 0.26 ± 0.05 V from that of the stack with no layer, for an unknown cause. So the zero of these shifts is unsure by about that much, and those from the blank were mostly more negative than the measured ones.", "threshold_shift_of_all_cells_V": {"mean": -0.613, "standard_error": 0.095, "cells": 127, "mean_from_the_stack_with_no_layer": -0.352}, "r2SCAN": {"vacuum_step_hafnia_less_silica_eV": -1.081, "slab_gap_eV": 3.368, "highest_filled_state_shares": {"Si": 0.03, "O": 0.41, "Hf": 0.0, "B": 0.0, "Ag": 0.56}, "lowest_empty_state_shares": {"Si": 0.01, "O": 0.45, "Hf": 0.21, "B": 0.01, "Ag": 0.32}, "threshold_shift_V": -0.697, "largest_force_left_eV_per_angstrom": 0.11, "dopants": {"Ag": {"effective_coordination_number": 1.98, "oxygen_bond_angstrom": 2.162, "share_of_its_oxygens_on_Si": 0.5, "share_of_its_oxygens_on_Hf": 0.5}, "B": {"effective_coordination_number": 2.94, "oxygen_bond_angstrom": 1.368, "share_of_its_oxygens_on_Si": 0.12, "share_of_its_oxygens_on_Hf": 0.88}}, "Si_O_Si_bridges": 45, "oxygens_on_one_Si": 6, "O_O_bonds": 0}, "structure_from_the_learned_potentials": {"cell_angstrom": [10.5, 10.5, 29.0], "elements": "Si O O Si O O O O O O O O O O Si O O O O Si O Si O Si O O O Si O O Si O Si Si O O O O O Si O O Si Si Si Si Si O O O O O O Si Si O O O Si Si Si Si O O O O O O Si Si O O O O O Hf O O Hf Hf O O O Hf Hf O Hf O Hf O O Hf O O O O O O O O O O Hf Hf O Hf O Hf Hf Hf O O Hf O O O O O O O O Hf O O O O O O Hf O O Hf O Hf Hf O Hf O Hf Hf Hf O O O O B Ag O B O O B O O O B O O B B Ag O", "tags": "011000001100101101111111010100100110011011101011111001101100001100000110122221121212221222111222221221211121111121112211121121211222111122212122111111111111111111", "positions_angstrom": [[5.218, 5.362, 8.161], [1.707, 6.755, 11.341], [7.894, 3.798, 9.436], [4.324, 3.213, 6.272], [1.137, 1.319, 6.088], [6.629, 0.207, 6.291], [0.399, 10.289, 8.242], [4.559, 6.758, 7.602], [2.339, 4.682, 9.787], [4.904, 1.91, 12.81], [2.836, 3.386, 5.63], [2.194, 7.564, 6.818], [0.87, 8.887, 10.32], [7.838, 1.337, 8.408], [1.278, 3.516, 9.399], [8.316, 6.398, 9.835], [4.456, 1.588, 6.401], [8.854, 9.0, 9.622], [5.728, 6.434, 12.469], [8.962, 1.411, 12.274], [5.426, 5.487, 9.758], [4.875, 9.433, 9.528], [4.53, 9.891, 10.982], [6.213, 2.423, 12.035], [0.028, 6.51, 5.67], [8.54, 8.646, 14.441], [10.154, 7.907, 7.823], [1.063, 8.161, 11.759], [5.563, 3.87, 5.396], [4.366, 4.037, 7.695], [1.156, 2.74, 12.221], [4.326, 9.26, 6.45], [7.028, 4.199, 6.098], [8.967, 5.002, 9.212], [10.154, 7.917, 12.486], [3.38, 8.829, 8.814], [7.637, 2.713, 6.306], [6.242, 8.375, 9.543], [0.226, 8.218, 16.383], [1.472, 2.885, 6.367], [3.777, 5.198, 11.793], [7.696, 8.223, 11.788], [7.715, 7.969, 10.172], [0.607, 7.782, 6.5], [2.245, 5.28, 11.289], [0.201, 0.11, 6.621], [8.804, 8.758, 12.855], [6.131, 4.026, 11.892], [9.12, 10.353, 12.61], [7.564, 2.025, 12.843], [3.754, 1.605, 15.206], [1.792, 2.91, 7.958], [9.182, 0.542, 6.31], [5.372, 5.336, 11.353], [7.769, 2.199, 9.728], [9.522, 5.233, 7.719], [6.374, 1.903, 10.509], [1.393, 2.35, 10.6], [10.381, 8.952, 9.055], [7.81, 1.194, 6.806], [5.103, 0.162, 6.842], [3.623, 8.076, 7.389], [10.35, 4.245, 9.754], [8.971, 1.669, 10.671], [5.194, 0.178, 8.45], [0.514, 9.245, 5.786], [6.644, 5.122, 7.393], [0.252, 3.848, 5.894], [9.777, 5.136, 6.132], [3.748, 2.479, 13.783], [1.341, 4.35, 12.266], [8.309, 4.967, 5.41], [8.728, 2.248, 18.497], [5.447, 8.442, 21.779], [5.449, 5.723, 21.595], [1.951, 6.977, 23.176], [1.95, 5.724, 21.595], [0.55, 0.45, 15.414], [9.092, 6.038, 19.572], [5.445, 1.722, 23.168], [7.31, 3.148, 16.19], [3.696, 0.429, 23.533], [8.981, 9.982, 17.683], [7.196, 9.56, 22.065], [0.198, 4.314, 22.082], [1.945, 3.197, 21.786], [1.96, 6.002, 19.312], [7.194, 2.869, 23.602], [8.944, 1.722, 23.171], [8.947, 3.2, 21.789], [4.43, 0.604, 17.182], [9.412, 9.944, 15.793], [3.554, 1.518, 19.665], [7.196, 8.124, 23.598], [1.941, 0.473, 21.581], [8.951, 5.728, 21.601], [8.944, 0.475, 21.582], [1.949, 8.444, 21.778], [9.11, 4.794, 17.886], [0.195, 2.868, 23.604], [5.446, 0.471, 21.581], [5.802, 2.311, 18.731], [3.697, 4.312, 22.075], [1.802, 0.392, 19.408], [0.144, 4.463, 19.984], [5.847, 6.384, 19.59], [3.699, 8.125, 23.597], [3.536, 3.146, 18.435], [2.286, 0.287, 16.154], [7.26, 3.561, 18.131], [3.039, 7.255, 13.953], [3.686, 4.511, 19.872], [5.448, 6.976, 23.177], [2.001, 9.022, 12.751], [1.836, 4.345, 18.075], [2.933, 9.412, 14.904], [7.194, 0.427, 23.537], [3.701, 5.68, 23.55], [7.154, 10.324, 19.88], [7.543, 7.285, 19.576], [5.316, 8.591, 18.715], [3.698, 9.56, 22.061], [7.215, 4.684, 19.947], [6.077, 1.259, 15.509], [7.198, 5.68, 23.555], [8.408, 1.14, 15.437], [8.948, 8.446, 21.787], [0.186, 9.757, 19.976], [0.132, 3.24, 18.424], [5.448, 3.196, 21.783], [0.205, 5.681, 23.558], [1.944, 1.722, 23.169], [1.804, 9.52, 17.681], [5.314, 0.411, 19.278], [4.426, 5.921, 13.919], [0.255, 7.008, 19.517], [0.199, 9.562, 22.063], [0.193, 0.427, 23.538], [8.95, 6.979, 23.183], [9.048, 0.394, 19.403], [7.197, 4.314, 22.08], [6.05, 5.408, 17.82], [3.695, 2.87, 23.598], [0.202, 8.125, 23.597], [0.309, 1.728, 19.691], [4.142, 8.403, 19.317], [2.847, 0.619, 10.713], [3.771, 7.123, 19.649], [1.301, 8.176, 17.216], [5.313, 5.923, 15.654], [2.327, 2.063, 13.108], [4.864, 1.177, 16.023], [1.87, 1.807, 17.696], [4.439, 4.016, 16.876], [3.86, 4.024, 14.107], [5.212, 5.117, 16.721], [10.25, 2.248, 12.797], [2.007, 7.099, 17.598], [7.324, 1.873, 15.697], [2.675, 8.572, 13.885], [9.279, 6.533, 16.424], [3.566, 9.556, 19.869]]}, "structure_after_r2SCAN": {"cell_angstrom": [10.5, 10.5, 29.0], "elements": "Si O O Si O O O O O O O O O O Si O O O O Si O Si O Si O O O Si O O Si O Si Si O O O O O Si O O Si Si Si Si Si O O O O O O Si Si O O O Si Si Si Si O O O O O O Si Si O O O O O Hf O O Hf Hf O O O Hf Hf O Hf O Hf O O Hf O O O O O O O O O O Hf Hf O Hf O Hf Hf Hf O O Hf O O O O O O O O Hf O O O O O O Hf O O Hf O Hf Hf O Hf O Hf Hf Hf O O O O B Ag O B O O B O O O B O O B B Ag O", "tags": "011000001100101101111111010100100110011011101011111001101100001100000110122221121212221222111222221221211121111121112211121121211222111122212122111111111111111111", "positions_angstrom": [[5.218, 5.362, 8.161], [1.863, 6.765, 11.335], [7.912, 3.805, 9.417], [4.324, 3.213, 6.272], [1.137, 1.319, 6.088], [6.629, 0.207, 6.291], [0.399, 10.289, 8.242], [4.559, 6.758, 7.602], [2.365, 4.686, 9.772], [4.962, 2.007, 12.83], [2.836, 3.386, 5.63], [2.194, 7.564, 6.818], [0.901, 8.845, 10.284], [7.838, 1.337, 8.408], [1.294, 3.527, 9.397], [8.325, 6.405, 9.829], [4.456, 1.588, 6.401], [8.858, 9.013, 9.616], [5.686, 6.476, 12.443], [9.019, 1.389, 12.243], [5.433, 5.475, 9.761], [4.875, 9.433, 9.524], [4.545, 9.896, 10.982], [6.288, 2.464, 12.052], [0.028, 6.51, 5.67], [8.646, 8.643, 14.384], [10.154, 7.907, 7.823], [1.123, 8.134, 11.722], [5.563, 3.87, 5.396], [4.366, 4.037, 7.695], [1.192, 2.755, 12.218], [4.326, 9.26, 6.45], [7.028, 4.199, 6.098], [8.981, 5.011, 9.214], [10.201, 7.855, 12.409], [3.38, 8.829, 8.814], [7.637, 2.713, 6.306], [6.243, 8.378, 9.544], [0.399, 8.257, 16.387], [1.472, 2.885, 6.367], [3.828, 5.062, 11.802], [7.73, 8.211, 11.778], [7.721, 7.977, 10.162], [0.607, 7.782, 6.5], [2.307, 5.259, 11.283], [0.201, 0.11, 6.621], [8.881, 8.739, 12.801], [6.266, 4.077, 11.921], [9.22, 10.323, 12.504], [7.623, 1.986, 12.838], [3.816, 1.616, 15.198], [1.792, 2.91, 7.958], [9.182, 0.542, 6.31], [5.411, 5.322, 11.36], [7.786, 2.211, 9.721], [9.522, 5.233, 7.719], [6.397, 1.94, 10.524], [1.43, 2.366, 10.602], [10.381, 8.952, 9.055], [7.81, 1.194, 6.806], [5.103, 0.162, 6.842], [3.623, 8.076, 7.389], [10.372, 4.263, 9.757], [9.002, 1.692, 10.649], [5.194, 0.178, 8.45], [0.514, 9.245, 5.786], [6.644, 5.122, 7.393], [0.252, 3.848, 5.894], [9.777, 5.136, 6.132], [3.783, 2.522, 13.799], [1.353, 4.368, 12.252], [8.309, 4.967, 5.41], [8.793, 2.196, 18.511], [5.52, 8.354, 21.769], [5.521, 5.635, 21.585], [2.023, 6.89, 23.166], [2.022, 5.636, 21.585], [0.598, 0.45, 15.387], [9.148, 5.95, 19.573], [5.518, 1.634, 23.158], [7.369, 3.036, 16.158], [3.768, 0.341, 23.523], [9.058, 9.947, 17.664], [7.269, 9.472, 22.055], [0.27, 4.227, 22.072], [2.017, 3.109, 21.776], [2.037, 5.95, 19.362], [7.267, 2.782, 23.592], [9.017, 1.634, 23.161], [9.02, 3.113, 21.78], [4.478, 0.561, 17.153], [9.487, 9.886, 15.773], [3.64, 1.468, 19.66], [7.269, 8.036, 23.588], [2.013, 0.386, 21.571], [9.024, 5.64, 21.591], [9.017, 0.387, 21.572], [2.022, 8.356, 21.768], [9.21, 4.707, 17.863], [0.268, 2.781, 23.594], [5.518, 0.383, 21.571], [5.894, 2.208, 18.692], [3.77, 4.224, 22.065], [1.883, 0.352, 19.415], [0.199, 4.376, 19.985], [5.912, 6.288, 19.584], [3.772, 8.038, 23.587], [3.607, 3.087, 18.42], [2.334, 0.314, 16.11], [7.316, 3.476, 18.088], [3.025, 7.262, 13.971], [3.786, 4.446, 19.859], [5.521, 6.888, 23.167], [2.021, 9.027, 12.726], [1.91, 4.323, 18.092], [3.006, 9.458, 14.847], [7.267, 0.34, 23.528], [3.773, 5.593, 23.54], [7.227, 10.26, 19.866], [7.596, 7.194, 19.635], [5.374, 8.549, 18.678], [3.771, 9.473, 22.051], [7.282, 4.588, 19.92], [6.128, 1.156, 15.469], [7.271, 5.593, 23.545], [8.451, 1.033, 15.378], [9.021, 8.359, 21.777], [0.27, 9.7, 19.954], [0.208, 3.174, 18.419], [5.52, 3.108, 21.773], [0.278, 5.594, 23.548], [2.017, 1.634, 23.159], [1.926, 9.56, 17.676], [5.392, 0.322, 19.264], [4.421, 5.94, 13.924], [0.311, 6.911, 19.613], [0.272, 9.474, 22.053], [0.265, 0.34, 23.528], [9.023, 6.891, 23.173], [9.121, 0.337, 19.393], [7.27, 4.227, 22.07], [6.157, 5.376, 17.78], [3.768, 2.782, 23.588], [0.275, 8.037, 23.587], [0.381, 1.672, 19.69], [4.221, 8.338, 19.31], [2.906, 0.667, 10.736], [3.871, 7.058, 19.677], [1.439, 8.257, 17.281], [5.28, 5.936, 15.667], [2.371, 2.096, 13.109], [4.919, 1.119, 15.997], [1.94, 1.794, 17.686], [4.546, 3.965, 16.886], [3.832, 4.057, 14.177], [5.278, 5.094, 16.717], [10.296, 2.234, 12.786], [2.073, 7.162, 17.733], [7.371, 1.766, 15.655], [2.7, 8.594, 13.862], [9.922, 6.368, 16.63], [3.632, 9.482, 19.869]]}, "run_times": ["melt and quench of 2 cells with the learned potential PET-MAD, 64 runs (162 atoms): 2,825 to 5,617 s each on 4 vCPUs (AMD EPYC, Intel Xeon).", "r²SCAN relaxation, 127 runs (162 atoms): 125 to 1,172 s each on 16 vCPUs (AMD EPYC, Intel Xeon).", "HSE06 single point, 4 runs (162 atoms): 470 to 717 s each on 16 vCPUs (AMD EPYC, Intel Xeon)."]}